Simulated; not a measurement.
{"formula": "HfIrSb", "space_group": "F-43m", "property": "effective masses", "method": {"name": "r²SCAN without spin–orbit coupling or phonons, as the bare bands' conductivity masses, averaged over each edge's carriers at 300 K", "program": "The DFT code and BoltzTraP2 26.3.1", "known_error": "In our tests against HSE06 with spin–orbit coupling, r²SCAN's mean masses were 8% off for the electrons of 12 semiconductors and 13% off for the holes of nine, which were mostly too light."}, "notes": ["The distance to the next band is the least at one k-point, among the states within 0.1 eV of the edge.", "Spin–orbit coupling on its heavy atoms can change the masses markedly.", "Spin–orbit coupling splits a degenerate valence top, and in our tests on nine cubic crystals made the holes' density-of-states mass 1.8 times lighter.", "The remaining notes are on the crystal's structure and ground state.", "The gap in r²SCAN is typically 20 to 30% too narrow, by our tests.", "With spin–orbit coupling a gap in r²SCAN is usually too narrow, so it needn't be nearer the real one than the gap without."], "values": {"electron_mass_mₑ": 0.26, "electron_density_of_states_mass_mₑ": 0.24, "effective_density_of_conduction_states_at_300_K_per_cm3": 2.9e+18, "conduction_bottom_at": "Γ", "distance_to_the_next_conduction_band_eV": 1.65, "hole_mass_mₑ": 0.5, "hole_density_of_states_mass_mₑ": 2.0, "effective_density_of_valence_states_at_300_K_per_cm3": 6.8e+19, "valence_top_at": "Γ", "distance_to_the_next_valence_band_eV": 0.0}, "structure": {"cell": {"a": 6.299}, "sites": [["Hf", "4a", 0, 0, 0], ["Ir", "4c", 0.25, 0.25, 0.25], ["Sb", "4b", 0.5, 0.5, 0.5]], "relaxed_in": "r²SCAN", "starting_structure": "a calculated one from the Open Quantum Materials Database"}, "ground_state": {"method": "r²SCAN", "program": "dft", "energy_above_hull_meV_per_atom": 0, "magnetic_order": "none"}, "notes_on_the_results": {"notes": ["Three bands meet at the valence top."]}, "run_times": {"this_property": ["r²SCAN single point with band energies, 6 runs (3 atoms, 5×5×5 k-mesh): from 7 s (bands at 35 k-points) to 17 s (bands at 320 k-points) on 4 vCPUs (AMD EPYC), summing to 78 s.", "BoltzTraP2, band interpolation and Boltzmann transport (3 atoms, 4 bands, 474 irreducible k-points): 24 s on 4 vCPUs (Intel Xeon).", "Together these used 6.8 vCPU-minutes."]}}